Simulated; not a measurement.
{"formula": "ZrTe2", "space_group": "P6_3mc", "property": "surface energy and work function", "of": {"face": "(0 0 0 1)", "terminations": ["Te, with Zr at 1.78 Å beneath it as cut", "Te, with Zr at 1.76 Å beneath it as cut"]}, "method": {"name": "r²SCAN+rVV10 on a slab", "program": "dft", "known_error": "In our r²SCAN tests, work functions were 0.2 eV too low on average and up to 0.7 (37 faces of 16 crystals), and five elements' mean surface energies within 21% of measurement; compounds' are untested."}, "notes": ["The surface stress is rough: in our test on one face of a metal, it went from 0.8 to 1.9 N/m with the mesh and the thickness.", "Layers, chains or molecules can stay where the learned potential left them, with forces under the limit, so the outer atoms' moves are unsure.", "The cut breaks no bond between nearest neighbours.", "The slab's two sides differ, so its energy and stress are their means, and any pair of numbers is in the order of the terminations.", "The slab is bare and stoichiometric. A learned potential (PET-OMat) chose its cut and starting positions, from which r²SCAN+rVV10 relaxed it, with its middle held. A reconstruction may have been missed, and no other thickness was tried.", "The values leave out spin–orbit coupling."], "values": {"mean_surface_energy_J_per_m2": 0.16, "cleavage_energy_meV_per_A2": 20.1, "work_function_eV": [5.05, 5.01], "mean_tensile_surface_stress_averaged_over_directions_N_per_m": 0.0, "outer_atoms_move_out_from_slab_middle_A": [{"Te": 0.0}, {"Te": 0.0}]}, "structure": {"cell": {"a": 3.991, "c": 13.755}, "sites": [["Zr", "2b", "1/3", "2/3", 0], ["Te", "2a", 0, 0, 0.1291], ["Te", "2b", "1/3", "2/3", 0.3717]], "relaxed_in": "r²SCAN+rVV10", "starting_structure": "a calculated one from the Open Quantum Materials Database", "slab": {"atoms": 6, "thickness_A": 13.8, "surface_cell": {"a": 3.99, "b": 3.99, "gamma": 120.0}}}, "ground_state": {"method": "r²SCAN+rVV10", "program": "dft", "energy_above_hull_meV_per_atom": 9, "magnetic_order": "none"}, "notes_on_the_results": {"notes": ["The remaining notes are on the crystal's structure and ground state.", "The crystal's relaxation began in space group Cmc2_1 with 6 atoms in the primitive cell, and ended within 0.03 Å of the higher symmetry of space group P6_3mc.", "The crystal lies 9 meV per atom above another structure of this formula, one from the Materials Project in space group P-3m1.", "Spin–orbit coupling takes the ground state's density of states at the Fermi level from 0.21 to 0.29 per eV per atom."]}, "run_times": {"this_property": ["The learned potential PET-OMat, first guess at the structure, which DFT may not use (6 atoms): 12 s on 4 vCPUs (AMD EPYC).", "The learned potential PET-OMat, screening and relaxations of candidate slabs (at most 112 atoms, 13 faces): 2.7 min on 16 vCPUs (AMD EPYC).", "r²SCAN+rVV10 relaxation in a fixed cell (6 atoms, 100 k-points, cell with vacuum, 4 steps): 9 s on 16 vCPUs (Intel Xeon).", "r²SCAN+rVV10 single point, 2 runs (6 atoms): 9 s (196 k-points, cell with vacuum) and 9 s (980 k-points) on 16 vCPUs (Intel Xeon).", "Together these used 51 vCPU-minutes."]}}